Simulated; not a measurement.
{"formula": "SrHfN2", "space_group": "I-42d", "property": "spin–orbit splittings at the band edges", "method": {"name": "r²SCAN with spin–orbit coupling", "program": "dft", "known_error": "In our tests on 11 semiconductors with no atom heavier than tellurium, r²SCAN's split-off energies were typically 5% under the measured ones (in Carrier and Wei, arXiv:cond-mat/0403409), while its gaps are usually too narrow, and its spin splittings have had only one test against measurement (Sakano et al., arXiv:1205.3005)."}, "notes": ["The bands, and so the gap, were made self-consistent with spin–orbit coupling, with no atom moved.", "Coordinates of k are in the reciprocal axes of the conventional cell.", "The remaining notes are on the crystal's structure and ground state.", "The gap in r²SCAN is typically 20 to 30% too narrow, by our tests."], "caution": "The crystal's structure or ground state is in some doubt; see the notes after the results.", "structure": {"cell": {"a": 5.765, "c": 8.469}, "sites": [["Sr", "4a", 0, 0, 0], ["Hf", "4b", 0, 0, 0.5], ["N", "8d", 0.3242, 0.25, 0.125]], "relaxed_in": "r²SCAN", "starting_structure": "a calculated one from the Alexandria database"}, "values": {"r²SCAN_gap_without_the_coupling_eV": 2.7, "r²SCAN_gap_with_the_coupling_eV": 2.65, "valence_top_at": "near k = (0.17, 0, 1)", "conduction_bottom_at": "Γ", "valence_spin_splitting_meV": 110, "conduction_spin_splitting_meV": 0, "conduction_spin_splitting_coefficient_α_eV_Å": 0.05}, "ground_state": {"method": "r²SCAN", "program": "dft", "energy_above_hull_meV_per_atom": 75, "magnetic_order": "none"}, "notes_on_the_results": {"notes": ["Without the coupling, neither edge is a threefold level that lies clear of the other bands, so no split-off energy is given.", "Spins at the valence edge: the band's two branches lie 114 meV apart. The edge lies 0.182 Å⁻¹ from the zone-boundary point k = (0, 0, 1), where time reversal makes them meet, and 58 meV higher than the band there. At that point the level is fourfold, or nearly, so no one linear coefficient describes it. In the directions that were tried, a step of 0.004 Å⁻¹ parts the two levels nearest the gap as an α of up to 0.20 eV Å would, which doesn't count.", "Spins at the conduction edge: the band's two branches lie within 1 meV of each other. Near Γ they part by 2αk, with a linear coefficient α of 0.05 eV Å across [0 0 1] and next to nothing along it. The spins turn the opposite way to k as k goes round the point, in Dresselhaus's pattern. Their component along any one axis makes up at most 50% of their squared length, with each direction of k weighted by its splitting squared. Rashba's pattern makes up 0% of the spins' squared length, with the same weights.", "The remaining notes are on the crystal's structure and ground state.", "The crystal lies 75 meV per atom above another structure of this formula, one from the Materials Project in space group P4/nmm.", "Another structure of this formula, one from the Materials Project in space group R-3m, lies 57 meV per atom below the crystal."]}, "run_times": {"this_property": ["r²SCAN+SOC single point with band energies (8 atoms, 75 k-points, with a search for the band edges over many further k-points): 17 s on 16 vCPUs (AMD EPYC)."]}}